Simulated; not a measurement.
{"material": "amorphous SiO₂/largely crystalline HfO₂ with an oxide layer of Be", "family": "dipole layers between amorphous silica and largely crystalline hafnia", "design": {"dopant": "Be", "codopant": null, "share": 50}, "added_cations_1e14_per_cm2": {"Be": 7.26}, "method": "Learned potentials made this structure. NEP89 quenched the two films, and PET-MAD relaxed them, and then, with every mass set to 25 u, melted the middle of the stack at 5000 K, held it at 3200 K for 4.5 ps, cooled it to 1400 K in 9 ps and then to 100 K, and relaxed it. r²SCAN at 500 eV (PAW, Γ point, dipole correction) then relaxed it for up to 12 steps, towards 0.12 eV/Å. Atoms tagged 0 stayed where the potentials put them, and those tagged 2 moved as one body. The undoped stacks' and crystalline oxides' values were calculated beforehand in the DFT code, with the same PAW files. A threshold shift is the vacuum step of a blank, which is the same stack with a layer of HfO₂, less this stack's.", "check_against_measurements": "This method missed its check: for six elements, differences between mean shifts were 0.32 V off, where 0.25 was allowed and predicting no change gives 0.44. That supports a large change's direction, and not its size. The other quantities are unchecked. No measured shift was compared for Be.", "limits": "There is no silicon channel, gate metal or fixed charge, and the layer was put at the interface by hand. The potentials have no explicit long-range electrostatics. PET-MAD's energies favour large dipoles more than r²SCAN's do, so it probably exaggerates differences between layers. The slab's free faces can set its gap. The melt's height is fixed by an assumed volume for each oxide, which the added thickness mostly repeats.", "note": "This is one small glass. Its step scatters from glass to glass by 0.6 to 1.2 V, depending on the layer, so only the mean of many is a prediction. A state's shares are as the DFT code divides it among the atoms, and another division would give other shares.", "zero_of_the_shifts": "The blank only adds HfO₂ to HfO₂, which should shift nothing, yet its vacuum step lies 0.26 ± 0.05 V from that of the stack with no layer, for an unknown cause. So the zero of these shifts is unsure by about that much, and those from the blank were mostly more negative than the measured ones.", "threshold_shift_of_all_cells_V": {"mean": 0.151, "standard_error": 0.078, "cells": 127, "mean_from_the_stack_with_no_layer": 0.411}, "r2SCAN": {"vacuum_step_hafnia_less_silica_eV": -0.832, "slab_gap_eV": 4.417, "highest_filled_state_shares": {"O": 0.94, "Si": 0.03, "Hf": 0.01, "Be": 0.02}, "lowest_empty_state_shares": {"O": 0.4, "Si": 0.0, "Hf": 0.6, "Be": 0.0}, "threshold_shift_V": -0.136, "largest_force_left_eV_per_angstrom": 0.083, "dopants": {"Be": {"effective_coordination_number": 3.23, "oxygen_bond_angstrom": 1.586, "share_of_its_oxygens_on_Si": 0.57, "share_of_its_oxygens_on_Hf": 0.57}}, "Si_O_Si_bridges": 39, "oxygens_on_one_Si": 17, "O_O_bonds": 0}, "structure_from_the_learned_potentials": {"cell_angstrom": [10.5, 10.5, 28.0], "elements": "O O O Si O O Si O O Si Si Si O O Si Si O Si O Si O Si Si Si O O Si O Si O O O Si Si O O Si O O Si O O Si O O O O O O O O O O Si O Si Si O O Si O O O O O O O O Si O O O O Hf Hf O O O O O O O O Hf Hf O O Hf O O O Hf O O O O Hf Hf O O O O Hf O Hf O O O Hf O Hf Hf O O O O O Hf Hf Hf O O O Hf Hf O O Hf O Hf O O O Hf O Hf O O O O Hf O Hf O Be Be O Be O O Be O Be O O Be O O Be Be", "tags": "0110111100111100010000100000110111010111101111010000110011100111100010102121122122212112121111111122221112222122121112211221221112222211211222111111111111111111", "positions_angstrom": [[9.99, 1.163, 5.66], [7.545, 1.447, 11.317], [3.006, 9.0, 13.334], [6.334, 0.602, 7.449], [10.268, 8.049, 9.637], [7.987, 5.808, 13.87], [8.558, 10.439, 15.176], [0.671, 9.656, 11.384], [8.33, 4.993, 8.152], [7.31, 4.896, 9.416], [0.222, 1.361, 9.343], [3.866, 7.72, 9.748], [7.751, 9.392, 11.072], [0.82, 2.245, 10.543], [10.016, 8.405, 8.04], [2.273, 7.023, 7.27], [2.165, 5.665, 6.371], [6.703, 4.91, 13.614], [5.89, 4.426, 8.736], [10.462, 2.546, 6.449], [2.137, 4.033, 8.441], [7.879, 7.685, 6.226], [3.137, 2.753, 13.336], [8.198, 4.75, 6.535], [9.816, 9.944, 7.539], [5.176, 10.099, 6.897], [4.969, 8.501, 7.119], [7.59, 0.715, 6.431], [8.114, 2.912, 11.727], [7.12, 6.284, 10.28], [8.616, 7.689, 7.664], [3.011, 1.199, 13.807], [0.664, 3.46, 11.576], [0.145, 8.109, 11.257], [2.608, 6.528, 8.794], [7.796, 3.77, 10.431], [9.007, 10.452, 6.214], [1.689, 3.329, 12.812], [3.659, 4.752, 10.532], [7.86, 0.237, 10.226], [2.993, 0.36, 11.379], [3.49, 7.952, 6.675], [2.046, 7.673, 13.475], [9.347, 7.602, 12.105], [9.342, 0.68, 9.774], [4.318, 2.96, 12.297], [8.546, 9.016, 5.462], [9.638, 3.298, 12.135], [6.987, 0.029, 8.814], [0.841, 7.789, 7.319], [8.214, 6.169, 5.692], [1.482, 3.083, 6.088], [4.51, 7.152, 11.024], [3.534, 10.47, 12.873], [6.249, 7.796, 6.381], [5.566, 3.624, 7.337], [2.345, 4.96, 9.736], [1.397, 7.305, 11.969], [1.424, 0.299, 9.128], [2.477, 4.132, 6.856], [10.492, 2.224, 8.031], [7.255, 3.298, 13.136], [5.133, 10.481, 12.758], [2.702, 8.788, 9.846], [0.753, 8.162, 14.38], [5.664, 2.043, 7.649], [4.088, 3.887, 6.708], [4.992, 8.235, 8.708], [1.958, 10.072, 10.468], [6.736, 4.058, 6.288], [1.006, 4.805, 10.666], [9.41, 3.754, 6.105], [3.447, 0.412, 20.524], [0.622, 9.286, 16.694], [2.034, 5.668, 21.009], [2.584, 4.956, 16.489], [1.794, 7.542, 16.994], [8.655, 2.17, 22.488], [8.657, 9.166, 22.489], [2.133, 5.651, 18.919], [0.919, 0.419, 20.723], [6.17, 3.92, 20.724], [0.598, 9.169, 22.535], [6.375, 5.418, 17.17], [9.951, 0.418, 22.116], [10.074, 0.115, 15.587], [0.426, 3.736, 17.498], [2.035, 9.168, 21.009], [5.224, 0.693, 17.681], [8.656, 5.67, 22.491], [6.657, 7.648, 12.404], [9.071, 3.758, 18.478], [2.405, 2.241, 18.654], [7.621, 0.294, 16.518], [7.4, 5.629, 18.887], [5.746, 9.09, 15.152], [3.192, 7.408, 18.422], [6.584, 2.053, 17.134], [8.699, 7.413, 20.531], [3.405, 9.166, 22.482], [8.699, 0.414, 20.532], [0.597, 2.169, 22.536], [9.465, 7.095, 14.384], [4.624, 5.889, 18.12], [0.667, 5.761, 16.871], [6.171, 0.421, 20.723], [3.446, 3.916, 20.525], [0.918, 3.918, 20.721], [4.699, 7.418, 22.11], [9.804, 5.77, 18.394], [7.287, 9.17, 21.016], [2.034, 2.17, 21.008], [7.307, 9.009, 18.852], [5.845, 2.169, 22.537], [7.461, 2.318, 18.916], [9.717, 7.587, 16.519], [10.086, 1.783, 18.659], [4.698, 0.418, 22.109], [9.951, 3.918, 22.115], [6.568, 9.33, 13.391], [2.219, 9.162, 18.995], [0.92, 7.418, 20.722], [6.172, 7.42, 20.725], [3.333, 4.18, 18.176], [4.699, 3.918, 22.11], [5.846, 5.668, 22.538], [5.034, 3.549, 17.152], [6.202, 9.25, 17.056], [7.772, 3.858, 16.906], [7.286, 2.17, 21.015], [3.404, 2.167, 22.479], [3.406, 5.67, 22.48], [0.599, 5.667, 22.535], [9.951, 7.418, 22.114], [3.543, 3.683, 14.639], [8.662, 7.54, 18.335], [3.448, 7.414, 20.524], [4.428, 8.855, 17.84], [9.946, 9.463, 18.364], [8.696, 3.917, 20.532], [7.286, 5.669, 21.017], [5.845, 9.171, 22.536], [3.346, 0.225, 18.304], [7.056, 7.3, 16.916], [0.87, 2.386, 18.072], [4.551, 4.311, 11.681], [10.477, 5.545, 15.08], [6.85, 1.994, 14.017], [2.086, 0.134, 16.847], [7.756, 0.726, 13.973], [5.921, 6.585, 11.451], [2.756, 6.371, 14.093], [7.874, 7.826, 11.395], [8.353, 8.917, 14.576], [5.718, 5.203, 12.337], [9.633, 0.356, 19.126], [5.932, 2.259, 15.166], [5.887, 4.858, 15.042], [4.987, 3.515, 15.344], [2.907, 5.124, 14.942]]}, "structure_after_r2SCAN": {"cell_angstrom": [10.5, 10.5, 28.0], "elements": "O O O Si O O Si O O Si Si Si O O Si Si O Si O Si O Si Si Si O O Si O Si O O O Si Si O O Si O O Si O O Si O O O O O O O O O O Si O Si Si O O Si O O O O O O O O Si O O O O Hf Hf O O O O O O O O Hf Hf O O Hf O O O Hf O O O O Hf Hf O O O O Hf O Hf O O O Hf O Hf Hf O O O O O Hf Hf Hf O O O Hf Hf O O Hf O Hf O O O Hf O Hf O O O O Hf O Hf O Be Be O Be O O Be O Be O O Be O O Be Be", "tags": "0110111100111100010000100000110111010111101111010000110011100111100010102121122122212112121111111122221112222122121112211221221112222211211222111111111111111111", "positions_angstrom": [[9.99, 1.163, 5.66], [7.481, 1.39, 11.246], [2.967, 8.908, 13.215], [6.334, 0.602, 7.449], [10.257, 7.998, 9.602], [7.912, 5.667, 13.713], [8.472, 10.296, 15.017], [0.622, 9.58, 11.362], [8.33, 4.993, 8.152], [7.31, 4.896, 9.416], [0.198, 1.301, 9.305], [3.841, 7.686, 9.713], [7.72, 9.295, 11.018], [0.834, 2.186, 10.477], [10.016, 8.405, 8.04], [2.273, 7.023, 7.27], [2.165, 5.665, 6.371], [6.638, 4.768, 13.473], [5.89, 4.426, 8.736], [10.462, 2.546, 6.449], [2.137, 4.033, 8.441], [7.879, 7.685, 6.226], [3.113, 2.615, 13.185], [8.198, 4.75, 6.535], [9.816, 9.944, 7.539], [5.176, 10.099, 6.897], [4.969, 8.501, 7.119], [7.59, 0.715, 6.431], [8.094, 2.83, 11.656], [7.138, 6.295, 10.247], [8.616, 7.689, 7.664], [3.008, 1.088, 13.742], [0.625, 3.383, 11.512], [0.11, 8.034, 11.21], [2.608, 6.528, 8.794], [7.808, 3.752, 10.399], [9.007, 10.452, 6.214], [1.663, 3.218, 12.719], [3.585, 4.707, 10.534], [7.846, 0.166, 10.206], [2.908, 0.339, 11.324], [3.49, 7.952, 6.675], [2.008, 7.587, 13.381], [9.297, 7.47, 11.984], [9.332, 0.63, 9.782], [4.287, 2.786, 12.127], [8.546, 9.016, 5.462], [9.613, 3.172, 12.078], [6.987, 0.029, 8.814], [0.841, 7.789, 7.319], [8.214, 6.169, 5.692], [1.482, 3.083, 6.088], [4.461, 7.076, 10.977], [3.505, 10.376, 12.776], [6.249, 7.796, 6.381], [5.566, 3.624, 7.337], [2.285, 4.941, 9.742], [1.364, 7.212, 11.876], [1.366, 0.21, 9.08], [2.477, 4.132, 6.856], [10.492, 2.224, 8.031], [7.204, 3.187, 13.032], [5.094, 10.382, 12.564], [2.684, 8.753, 9.825], [0.69, 8.078, 14.255], [5.664, 2.043, 7.649], [4.088, 3.887, 6.708], [4.992, 8.235, 8.708], [1.897, 10.009, 10.434], [6.736, 4.058, 6.288], [0.921, 4.759, 10.628], [9.41, 3.754, 6.105], [3.224, 0.165, 20.231], [0.516, 9.047, 16.485], [1.812, 5.422, 20.716], [2.393, 4.704, 16.241], [1.635, 7.268, 16.722], [8.433, 1.923, 22.195], [8.435, 8.919, 22.196], [1.924, 5.407, 18.632], [0.697, 0.172, 20.43], [5.948, 3.673, 20.431], [0.375, 8.923, 22.242], [6.188, 5.213, 16.941], [9.728, 0.171, 21.822], [9.972, -0.04, 15.466], [0.221, 3.483, 17.191], [1.813, 8.922, 20.716], [5.044, 0.463, 17.424], [8.434, 5.423, 22.198], [6.615, 7.508, 12.315], [8.883, 3.511, 18.2], [2.184, 1.993, 18.354], [7.472, 0.096, 16.319], [7.202, 5.395, 18.626], [5.625, 8.943, 14.901], [3.018, 7.164, 18.142], [6.392, 1.824, 16.881], [8.476, 7.166, 20.238], [3.183, 8.92, 22.189], [8.476, 0.167, 20.239], [0.374, 1.923, 22.243], [9.387, 6.949, 14.18], [4.425, 5.655, 17.866], [0.491, 5.51, 16.62], [5.949, 0.174, 20.43], [3.223, 3.669, 20.232], [0.695, 3.672, 20.428], [4.476, 7.172, 21.817], [9.595, 5.522, 18.123], [7.064, 8.923, 20.723], [1.811, 1.923, 20.715], [7.108, 8.772, 18.586], [5.622, 1.922, 22.244], [7.267, 2.078, 18.644], [9.573, 7.345, 16.276], [9.885, 1.529, 18.375], [4.476, 0.171, 21.816], [9.728, 3.671, 21.822], [6.534, 9.226, 13.195], [1.978, 8.927, 18.67], [0.698, 7.171, 20.429], [5.949, 7.173, 20.432], [3.138, 3.927, 17.91], [4.476, 3.672, 21.816], [5.623, 5.422, 22.244], [4.855, 3.332, 16.907], [6.023, 9.039, 16.808], [7.588, 3.63, 16.649], [7.063, 1.923, 20.722], [3.181, 1.92, 22.186], [3.183, 5.423, 22.187], [0.376, 5.421, 22.242], [9.728, 7.171, 21.821], [3.509, 3.595, 14.431], [8.486, 7.317, 18.064], [3.225, 7.168, 20.231], [4.238, 8.622, 17.56], [9.728, 9.206, 18.116], [8.473, 3.67, 20.239], [7.064, 5.423, 20.724], [5.623, 8.924, 22.243], [3.164, -0.017, 18.012], [6.885, 7.083, 16.651], [0.663, 2.134, 17.769], [4.52, 4.161, 11.574], [10.445, 5.394, 14.76], [6.757, 1.841, 13.815], [1.987, -0.115, 16.51], [7.714, 0.62, 13.813], [5.841, 6.493, 11.404], [2.738, 6.294, 13.981], [7.798, 7.638, 11.242], [8.273, 8.787, 14.396], [5.68, 5.064, 12.183], [9.393, 0.11, 18.834], [5.78, 2.078, 14.915], [5.786, 4.705, 14.861], [4.891, 3.354, 15.154], [2.798, 4.986, 14.742]]}, "run_times": ["melt and quench of 2 cells with the learned potential PET-MAD, 64 runs (160 atoms): 2,552 to 5,423 s each on 4 vCPUs (AMD EPYC, Intel Xeon).", "r²SCAN relaxation, 127 runs (160 atoms): 100 to 763 s each on 16 vCPUs (AMD EPYC, Intel Xeon).", "HSE06 single point, 4 runs (160 atoms): 381 to 795 s each on 16 vCPUs (AMD EPYC, Intel Xeon)."]}